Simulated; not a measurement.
{"formula": "C3H10N2O3", "space_group": "P2_1/c", "property": "Bader charges", "method": {"name": "r²SCAN+rVV10, with Bader's analysis of the density", "program": "our DFT code", "known_error": "In our tests on over 100 crystals, our DFT code's and VASP's mean charges of an element differed by 0.01 e in the median, and by about 0.3 e at most, in perchlorates, where our DFT code's match a calculation with all the electrons."}, "notes": ["Sites are numbered by element in the order of the structure's list, and are given only where an element's atoms differ by 0.05 e or more.", "A Bader charge is not an oxidation state: in a salt it's usually smaller, and in an alloy it also counts how the atoms share the space.", "Our own script averages the atoms' charges, and gives any maximum of the density on a bond between two like atoms of a non-metal or metalloid to those atoms.", "The remaining notes are on the crystal's structure and ground state.", "In a crystal of molecules, the gap in r²SCAN+rVV10 was typically 35 to 45% narrower than by G₀W₀ in our tests."], "values": {"mean_charges_e": {"C": 0.96, "H": 0.35, "O": -1.3, "N": -1.24}, "charges_of_unlike_sites_e": {"C1": 0.39, "C2": 0.32, "C3": 2.18, "H1": 0.08, "H2": 0.05, "H3": 0.04, "H4": 0.04, "H5": 0.64, "H6": 0.45, "H7": 0.51, "H8": 0.53, "H9": 0.62, "H10": 0.51, "N1": -1.28, "N2": -1.2}, "mean_basin_volumes_Å3": {"C": 6.3, "H": 3.8, "O": 16.7, "N": 13.0}}, "structure": {"cell": {"a": 7.749, "b": 8.666, "c": 8.059, "beta": 98.96}, "sites": [["C", "4e", 0.1197, 0.009, 0.2475], ["C", "4e", 0.1521, 0.8372, 0.2278], ["C", "4e", 0.3187, 0.0993, 0.4975], ["H", "4e", 0.0116, 0.0205, 0.3185], ["H", "4e", 0.0442, 0.7122, 0.6407], ["H", "4e", 0.0806, 0.0595, 0.1235], ["H", "4e", 0.1593, 0.7231, 0.8473], ["H", "4e", 0.2881, 0.0256, 0.794], ["H", "4e", 0.3206, 0.1762, 0.2576], ["H", "4e", 0.3191, 0.6944, 0.1211], ["H", "4e", 0.3285, 0.6179, 0.5628], ["H", "4e", 0.354, 0.1205, 0.9614], ["H", "4e", 0.4232, 0.6779, 0.7586], ["O", "4e", 0.2535, 0.5003, 0.0846], ["O", "4e", 0.2932, 0.0263, 0.9173], ["O", "4e", 0.4258, 0.2045, 0.5586], ["N", "4e", 0.2705, 0.0954, 0.3274], ["N", "4e", 0.3176, 0.6925, 0.6625]], "relaxed_in": "r²SCAN+rVV10", "starting_structure": "a measured one from the Crystallography Open Database"}, "ground_state": {"method": "r²SCAN+rVV10", "program": "our DFT code", "energy_above_hull_meV_per_atom": 64, "magnetic_order": "none"}, "notes_on_the_results": {"notes": ["The remaining notes are on the crystal's structure and ground state.", "Its volume ends 6% smaller than in the measured structure from which it began. The calculation leaves out thermal and zero-point expansion."]}, "run_times": {"this_property": ["Our DFT code, r²SCAN+rVV10 single point with Bader charges (72 atoms, 90 k-points): 40 s on 16 vCPUs (AMD EPYC)."]}}